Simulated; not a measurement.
{"formula": "Nb2O5", "space_group": "C2", "property": "spontaneous polarisation and its reversal", "method": {"name": "r²SCAN, by the Berry phase along a path from a relaxed non-polar structure, at 0 K", "program": "The DFT code, with our own scripts for that structure, the path, the branch and the barrier", "known_error": "In our tests on 22 ferroelectric phases, the polarisation at 0 K was typically 28% from the one measured at finite temperature and usually too high, by half or more in all five with barriers under 5 meV per atom. At worst it was 6.6 times the measured one in SrBi₂Ta₂O₉ and 3.5 times in Sn₂P₂S₆, or 1.9 and 2.3 times other published values, which we took up only after seeing those misses. No measurement tests the barrier or the field."}, "notes": ["The polarisation by this route is the change from the reference, a non-polar structure halfway to the reversed crystal, on the one branch that the Berry phase follows over 6 points of a path from there to the crystal, which are interpolated and not relaxed. It is the charge that this route carries, and one that moves other atoms, or turns whole molecules, can give another size or the opposite sign.", "The reference was relaxed with its symmetry held, and is given with its own axes, origin and order of sites.", "The reference is the top of the path. Another route could be easier.", "Of four far references that were found, DFT was given only the one that a learned potential, PET-OMat, chose after relaxing each itself. No value here is the potential's.", "The remaining notes are on the crystal's structure and ground state.", "The gap in r²SCAN is typically 20 to 30% too narrow, by our tests."], "caution": "Some of these results are doubtful; see the notes after them.", "structure": {"cell": {"a": 6.089, "b": 5.152, "c": 5.763, "beta": 118.44}, "sites": [["Nb", "4c", 0.1908, 0, 0.7944], ["O", "2a", 0, 0.2421, 0], ["O", "4c", 0.0765, 0.6739, 0.8529], ["O", "4c", 0.1758, 0.0224, 0.4633]], "relaxed_in": "r²SCAN", "starting_structure": "a calculated one from the Materials Project"}, "values": {"spontaneous_polarisation_μC_per_cm2": null, "switching_barrier_upper_bound_meV_per_atom": 86.6, "polar_well_depth_upper_bound_meV_per_atom": -287, "ideal_switching_field_upper_bound_MV_per_cm": null, "polarisation_by_this_route_μC_per_cm2": 0.4, "its_components_along_the_axes_μC_per_cm2": {"b": 0.4}, "quanta_between_branches_μC_per_cm2": {"b": 104}, "shifts_along_the_polarisation_Å": {"Nb": 0.12, "O1": 0.08, "O2": -0.27, "O3": 0.23}, "reference_band_gap_eV": 1.62, "reference_energy_above_the_crystal_meV_per_atom": 86.6, "reference_structure": {"space_group": "F222", "cell": {"a": 5.691, "b": 7.167, "c": 9.82}, "sites": [["Nb", "8g", 0, 0, 0.1519], ["O", "4c", 0.25, 0.25, 0.25], ["O", "8f", 0, 0.1702, 0], ["O", "8i", 0.25, 0.5956, 0.25]]}}, "ground_state": {"method": "r²SCAN", "program": "dft", "energy_above_hull_meV_per_atom": 354, "magnetic_order": "none"}, "notes_on_the_results": {"notes": ["The polarisation is given as this route's and not as the crystal's, since the route carries so little charge for its barrier that a field is unlikely to drive it.", "The shifts of the crystal's sites run from the reference to the crystal, and are measured from the mean of the O atoms. The largest shift in any direction is 0.80 Å, of O.", "No switching field is given, since that needs a clear barrier, and a polarisation that is sizeable and grows steadily all along the path.", "The path has a gap at every point that was calculated.", "Another reference, in space group P-1, lies 287 meV per atom below the crystal, so the crystal is at best metastable, and its polar well's depth is negative by at least that much. Its unrelaxed path's barrier is 0.0 meV per atom from the crystal's side and 287 from that lower structure's. It gives the same polarisation.", "The search went on to far references, which take a large shear, or a shift of over 1.2 Å for some atom or 0.56 Å as a root mean square. Their paths' values are printed only for comparison, since a real crystal may well not switch by so long a route.", "A far one, in space group P-4m2, lies 247 meV per atom above the crystal. Its unrelaxed path's barrier is 285 meV per atom, and it carries 0.4 μC/cm².", "The remaining notes are on the crystal's structure and ground state.", "The crystal lies 354 meV per atom above another structure of this formula, a measured one (COD 1528678) in space group C2/c."]}, "run_times": {"this_property": ["r²SCAN relaxation, 9 runs (7 atoms): from 6 s (96 k-points, 2 steps) to 21 s (120 k-points, 17 steps) on 4 vCPUs (AMD EPYC), summing to 1.9 min.", "r²SCAN relaxation (7 atoms, 441 k-points, 2 steps): 8 s on 16 vCPUs (AMD EPYC).", "r²SCAN single point, 2 runs (7 atoms): 11 s (384 k-points) and 12 s (432 k-points) on 4 vCPUs (AMD EPYC).", "r²SCAN single point with band energies (7 atoms, 96 k-points, bands at 357 k-points): 5 s on 16 vCPUs (AMD EPYC).", "r²SCAN single point with band energies, 6 runs (7 atoms): from 3 s (96 k-points, bands at 4 k-points) to 11 s (96 k-points, bands at 115 k-points) on 4 vCPUs (AMD EPYC), summing to 37 s.", "r²SCAN single point with Berry-phase polarisation, 15 runs (7 atoms): from 15 s to 43 s (both of those: 11×11×11 k-mesh) on 16 vCPUs, summing to 6.2 min.", "r²SCAN single point with Berry-phase polarisation, 7 runs (7 atoms): from 38 s to 54 s (both of those: 9×9×9 k-mesh) on 4 vCPUs (AMD EPYC), summing to 5.3 min.", "The learned potential PET-OMat, screening of polarisation-switching paths (7 atoms, 4 paths): 16 s on 4 vCPUs (AMD EPYC).", "Together these used 2.3 vCPU-hours."]}}